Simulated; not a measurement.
{"formula": "NiPt3", "space_group": "P4/mmm", "property": "a calculation that gave no result", "of": {"calculation": "a search for hops in a learned potential", "settings": {"ion": "Pt", "by": "vacancy"}}, "method": {"name": "a search for hops in a learned potential, for the crystal as relaxed in r²SCAN", "program": "UPET 0.3.1, and the DFT code"}, "notes": ["The remaining notes are on the crystal's structure and ground state.", "r²SCAN can give a metal moments that are too large, or that the real one lacks, and can choose the wrong order."], "structure": {"cell": {"a": 2.744, "c": 7.564}, "sites": [["Ni", "1a", 0, 0, 0], ["Pt", "1b", 0, 0, 0.5], ["Pt", "2h", 0.5, 0.5, 0.2284]], "relaxed_in": "r²SCAN", "starting_structure": "a calculated one from the Alexandria database"}, "ground_state": {"method": "r²SCAN", "program": "dft", "energy_above_hull_meV_per_atom": 3, "magnetic_order": "ferromagnetic"}, "notes_on_the_results": {"notes": ["No barrier is given for Pt by vacancies in all three directions, since the lowest path that was found between Pt's own sites needs a hop of 3.45 Å, while Ni's lie 2.60 Å from them, so that a cycle of jumps through those, which isn't tried, may be lower. So DFT had no sound path to calculate. The search ran in the learned potential PET-OMat, in a supercell of 64 atoms that repeats every 10.8 Å, with the crystal's lattice held. The vacancy and its saddles were then relaxed again in a cell of 256 atoms (15.5 Å), whose energies are given. The vacancy is lowest at Pt1. It is 0.41 eV higher at Pt2. Energies are counted from the vacancy's lowest form. The vacancy's lowest hops are one from Pt1 to Pt1, of 2.74 Å along a, with its saddle at 1.00 eV; one from Pt2 to Pt2, of 2.74 Å along a, at 1.76 eV; one from Pt1 to Pt2, of 2.83 Å along ⟨221⟩, at 1.80 eV; one from Pt2 to Pt2, of 3.45 Å along c, at 3.18 eV; one from Pt1 to Pt1, of 3.88 Å along ⟨110⟩, at 4.10 eV. Of 8 candidate hops, 5 were followed to a saddle. The search dropped 3 of the 8 beforehand, for lying over about 5 eV halfway or for sliding to another resting place. As the potential relaxes them, without DFT, the hops that it followed to a saddle cross the crystal in all three directions at 3.18 eV, which fails a check and may be far off. That figure doesn't count as a value. Every barrier, place, length and energy here, but the perfect crystal's, comes from structures that the learned potential relaxed and DFT didn't. For such a defect a potential can be much farther from DFT than for a simple ion in a salt. In the supercell the potential has 0.93 eV for the saddle that limits its own easiest path, and on the same structures, with no atom moved, a second potential, MACE-MPA-0, has 1.04 eV."]}, "run_times": {"this_calculation": ["The learned potential PET-OMat, relaxations and nudged elastic bands for a vacancy's hops, then single points of the smaller cell in MACE-MPA-0 (63 atoms, at least 5 paths, minima and saddles relaxed again with 255 atoms): 5.5 min on 16 vCPUs (AMD EPYC)."]}}